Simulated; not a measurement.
{"stack_from_the_bottom_up": "Ir(111) | about 7.5 Si atoms per nm² | Ir(111)", "subject": "The electrical resistance and the adhesion of a join that holds foreign atoms, such as an etch, a precursor or the air leaves, as at the floor of a via in a chip's wiring.", "series": ["Conductors on both sides of about 7.5 Si atoms per nm² (what changes is the conductor)", "Si between two crystals of Ir(111) (what changes is its amount)", "About 7.5 foreign atoms per nm² between two crystals of Ir(111) (what changes is their element)"], "method": {"structure": "Plane-wave PAW r²SCAN in our DFT code, at 0 K, with a smooth cutoff centred on 570 eV and no spin–orbit coupling. The slab has 90 atoms and 58 Å², with vacuum beyond it and a dipole correction. Its crystals share one plane lattice, at which each bulk was relaxed along the normal. Each lead's outer planes keep that bulk's spacing, and the upper ones move as one block. The rest was relaxed with 12 k-points in the plane and 0.2 eV of Gaussian smearing, without spin.", "search": "The learned potentials PET-MAD-XS and PET-MAD proposed forms, in 1,305 relaxations and short anneals. Those varied each crystal's translation and twin, the foreign atoms' places, and the number of each lead's atoms at its face (by whole formula units), which come from or go to its bulk. 2 of 4 independent searches ended within 0.01 J/m² of PET-MAD's lowest. r²SCAN relaxed 14 forms, and the lowest that kept both leads' crystals whole is given, whose start PET-MAD had put 0.02 J/m² over its own. The faces, their orientation and the repeat were chosen, and the foreign atoms were kept at the join and from forming a gas's molecules, so their loss wasn't tried.", "resistance": "Landauer transmission at zero bias between two semi-infinite perfect crystals, from plane-wave PAW DFT in our DFT code, in r²SCAN, PBEsol, LAK (the meta-GGA of Lebeda, Aschebrock and Kümmel) and PBEsol+SOC (with spin–orbit coupling), all on one structure. The junction's potential comes from a slab of 180 atoms, with about 15 Å or more of each crystal, k-points that span 38 Å or more, a Gaussian smearing of 0.1 eV and no search for lower electronic states. Each crystal's potential comes from a bulk run of its own. The plane waves fade out smoothly around 570 eV in r²SCAN, 330 eV in PBEsol, 570 eV in LAK and 330 eV in PBEsol+SOC. The conductance per area, G, is averaged over the electrons' energies at 300 K, with the atoms at rest, and is summed over 100 inequivalent k-points in r²SCAN, on a fixed mesh of 14×14. With G₁ and G₂ the perfect crystals' ballistic conductances, the specific resistance is 1/G − (1/G₁ + 1/G₂)/2, a formula that takes the arriving electrons' directions to be randomised. 1 fΩ m² is 10⁻¹⁵ Ω m².", "adhesion": "The work of separation is the least that was found for a cut at the join, with the foreign atoms free to take any place on either face, so a fast crack may need more. The leads' atoms only relax after each such move, though that can rebuild a face. None comes from or goes to the bulk on parting, so the faces keep any vacancies of the join. The potentials relaxed 695 partings, and r²SCAN their best 6. Those came from two independent searches, whose works agreed within 0.01 J/m². They tried other places for the foreign atoms only in cuts that ran among them or within about a plane of the nearest, though then from any depth, and only relaxed the other cuts. Each half keeps the stack's plane lattice, and was shaken and relaxed by r²SCAN, with no other search for reconstructions. The energies are single points with 28 k-points and 0.15 eV of smearing, extrapolated to none, each with a search for lower electronic states, which tries other magnetic orders in r²SCAN only. PBEsol and RPBE use r²SCAN's structures, scaled evenly to their own mean volume of the two leads."}, "checks_and_errors": {"resistance": "This method missed its lab check. On sharp joins of 27 pairs of elemental metals, the main method differed from the resistances measured in cold, mostly sputtered multilayers by a factor of 1.8 on average, with 16 too high, and several off by over threefold. A magnet counted by a quarter of the sum of its two spins' resistances. Without the 4 pairs that mix most in those samples the mean factor was 1.6. Where two pairs' measurements differ by over 75%, it ordered them rightly 83% of the time. Through a layer of h-BN it was many orders of magnitude under the one measurement, whose transferred sheet may not have been in clean contact. We found no usable measurement for a conducting liner, a residue or a compound's join. As a second code, SIESTA with TBtrans repeated 88 of our smaller junctions in PBEsol, on the same structures and by the same formula. Of those, 53 had a liner or residue, and 81 were drawn at random. It gave no result on 2 more. It hadn't finished 2 more. Our DFT code's whole resistance differed from SIESTA's by a median 1.9%, and by at most 17%.", "adhesion": "Works of adhesion missed our lab check, on 12 similar pairs, nearly all with Cu. Clean cells at 0 K differed from the measurements, most of which were made hot, by 99% of their size on average (10 too high).", "our_tests_of_these_stacks": "In 12 stacks, longer leads with refined k-points moved the resistance by under 4%, but by 9% through graphene. In eight, denser k-points moved the work by under 1%. The structure is far less sure. Nearly tied forms have differed twofold in resistance. In ten such joins a repeat of 1.6 to 2 times the area, with nearly the same amount, changed the resistance by a median 11% and by up to 33%. It changed the work by a median 11% and by up to 43%, except that the weakest join's doubled. Those changes include any misses of the searches. In 12 drawn at random, a search of twice the effort from another seed ended over 0.01 J/m² lower twice and higher twice, by up to 0.09 J/m² (about 4% of a typical work). ", "limits": "A join with foreign atoms is in the lowest form that was found with the conductors' faces free to rearrange, and not as a process would leave it. Leads of one conductor are aligned or twinned, so their clean join has no ordinary grain boundary and little or no resistance, whereas two conductors' has its own. The repeat is too small for wide islands. Semilocal functionals can make an oxide or a halide conduct too well."}, "layers_in_r²SCAN": {"lower Ir": {"crystal": "fcc", "surface_cells": 9, "principal_strains_in_the_plane_percent": [0.0, 0.0], "strain_along_the_normal_percent": 0.0}, "Si": {"atoms": {"Si": 4}, "atoms_per_nm2": 6.9, "range_of_their_heights_A": 0.07}, "upper Ir": {"crystal": "fcc", "surface_cells": 9, "principal_strains_in_the_plane_percent": [0.0, 0.0], "strain_along_the_normal_percent": 0.0, "least_angle_between_its_closest_rows_and_those_of_the_crystal_below_deg": 0, "orientation": "the lower lead's"}, "the_conductor's_atoms_at_the_join_beyond_two_perfect_faces": -4}, "resistance": {"by_method": {"r²SCAN": {"specific_resistance_fOhm_m2": 0.639, "conductance_per_fOhm_m2": 0.8573, "perfect_crystal's_ballistic_conductance_per_fOhm_m2": 1.9, "percent_of_channels_reflected": 54.8, "change_in_the_resistance_on_every_other_k_point_percent": 1.3}, "PBEsol": {"specific_resistance_fOhm_m2": 0.623, "conductance_per_fOhm_m2": 0.8693, "perfect_crystal's_ballistic_conductance_per_fOhm_m2": 1.9, "percent_of_channels_reflected": 54.1, "change_in_the_resistance_on_every_other_k_point_percent": 1.0}, "LAK": {"specific_resistance_fOhm_m2": 0.669, "conductance_per_fOhm_m2": 0.829, "perfect_crystal's_ballistic_conductance_per_fOhm_m2": 1.86, "percent_of_channels_reflected": 55.4, "change_in_the_resistance_on_every_other_k_point_percent": 0.6}, "PBEsol+SOC": {"specific_resistance_fOhm_m2": 0.679, "conductance_per_fOhm_m2": 0.8118, "perfect_crystal's_ballistic_conductance_per_fOhm_m2": 1.81, "percent_of_channels_reflected": 55.2, "change_in_the_resistance_on_every_other_k_point_percent": 0.2}}, "range_across_methods_as_percent_of_their_mean": 8.7, "what_it_adds_to_a_via_of_10_by_10_nm_in_r²SCAN_ohm": 6.39}, "adhesion": {"the weakest cut": {"work_of_separation_J_m2": {"r²SCAN": 4.17, "PBEsol": 4.46, "RPBE": 3.4}, "Si_atoms_on_each_half": {"lower": 4, "upper": 0}, "outer_layers_of_each_relaxed_half_ending_at_its_face": {"lower": "9 Ir / 5 Ir + 4 Si", "upper": "9 Ir / 9 Ir"}, "work_functions_of_the_parted_faces_in_r²SCAN_eV": {"lower half": 5.25, "upper half": 5.54}}}, "other_low_forms": [{"upper_lead's_orientation": "turned by 180° about the normal from the given form's", "r²SCAN_energy_over_the_given_form_J_m2": 0.033, "the_conductor's_atoms_at_the_join_beyond_two_perfect_faces": 5, "r²SCAN_specific_resistance_fOhm_m2": 0.792}, {"upper_lead's_orientation": "turned by 180° about the normal from the given form's", "r²SCAN_energy_over_the_given_form_J_m2": 0.034, "the_conductor's_atoms_at_the_join_beyond_two_perfect_faces": 5, "r²SCAN_specific_resistance_fOhm_m2": 0.791}], "with_copper_for_comparison": {"Cu(111) | about 7.5 Si atoms per nm² | Cu(111)": {"specific_resistance_fOhm_m2": {"r²SCAN": 0.29, "PBEsol": 0.276, "LAK": 0.309}, "work_of_separation_J_m2": {"r²SCAN": 2.47, "PBEsol": 2.7, "RPBE": 1.8}, "notes": ["On parting, 8 Cu of the leads moved by over 1 Å (up to 1.5), and the work includes whatever that rebuilding gains."]}}, "bonds_and_charges_in_r²SCAN": {"Si": {"its_atoms": {"Si": {"atoms": 4, "mean_bader_charge_e": 1.29}}, "their_neighbours": {"Si-Si": {"shortest_A": 2.94}, "Si-Ir": {"shortest_A": 2.44, "within_3.02_A": {"for_each_atom": 9.5, "mean_A": 2.61}}}, "the_leads'_atoms_within_its_range_of_heights": {"Ir": {"atoms": 5, "mean_bader_charge_e": -0.34}}, "the_leads'_atoms_that_it_touches_beyond_that_range": {"Ir": {"atoms": 16, "mean_bader_charge_e": -0.22}}}, "the leads' deeper relaxed planes": {"lower Ir": {"Ir": {"atoms": 18, "mean_bader_charge_e": 0.0}}, "upper Ir": {"Ir": {"atoms": 10, "mean_bader_charge_e": 0.0}}}, "net_bader_charge_e_per_nm2": {"Si": 9.0}}, "notes": ["From the bottom up, the repeat's layers of atoms around the Si are 9 Ir / 5 Ir + 4 Si / 9 Ir, with 2.1 and 2.1 Å between their mean heights. The plane there that the fewest bonds between the leads' atoms cross has 56% as many as in the lower crystal, counting a bond as fading from 2.8 to 3.13 Å."], "structure": {"about": "The relaxed slab. Its first 18 atoms and its next 18 are perfect crystal, which the lower and the upper lead continue.", "cell_A": [[8.1564, 0.0, 0.0], [-4.0782, 7.0637, 0.0], [0.0, 0.0, 36.0]], "atoms_A": [["Ir", 2.719, 3.139, 8.72], ["Ir", 1.359, 5.494, 8.72], ["Ir", 4.078, 0.785, 8.72], ["Ir", 5.438, 3.139, 8.72], ["Ir", 4.078, 5.494, 8.72], ["Ir", 6.797, 0.785, 8.72], ["Ir", 0.0, 3.139, 8.72], ["Ir", -1.359, 5.494, 8.72], ["Ir", 1.359, 0.785, 8.72], ["Ir", 1.359, 3.924, 6.5], ["Ir", 0.0, 6.279, 6.5], ["Ir", 2.719, 1.57, 6.5], ["Ir", 4.078, 3.924, 6.5], ["Ir", 2.719, 6.279, 6.5], ["Ir", 5.438, 1.57, 6.5], ["Ir", -1.359, 3.924, 6.5], ["Ir", -2.719, 6.279, 6.5], ["Ir", 0.0, 1.57, 6.5], ["Ir", -1.361, 2.434, 24.164], ["Ir", -2.721, 4.788, 24.164], ["Ir", -0.002, 0.079, 24.164], ["Ir", 1.357, 2.434, 24.164], ["Ir", -0.002, 4.788, 24.164], ["Ir", 2.717, 0.079, 24.164], ["Ir", 4.076, 2.434, 24.164], ["Ir", 2.717, 4.788, 24.164], ["Ir", 5.436, 0.079, 24.164], ["Ir", -0.002, 1.649, 26.384], ["Ir", -1.361, 4.004, 26.384], ["Ir", -2.721, 6.358, 26.384], ["Ir", 2.717, 1.649, 26.384], ["Ir", 1.357, 4.004, 26.384], ["Ir", -0.002, 6.358, 26.384], ["Ir", 5.436, 1.649, 26.384], ["Ir", 4.076, 4.004, 26.384], ["Ir", 2.717, 6.358, 26.384], ["Ir", 6.81, 0.774, 15.347], ["Ir", 5.442, 3.13, 15.309], ["Ir", 4.062, 5.477, 15.351], ["Ir", 1.356, 0.766, 15.346], ["Ir", -0.004, 3.1, 15.776], ["Ir", -1.386, 5.435, 15.534], ["Ir", 4.074, 0.791, 15.343], ["Ir", 2.71, 3.132, 15.354], ["Ir", 1.341, 5.49, 15.336], ["Ir", 5.448, 1.58, 13.128], ["Ir", 4.081, 3.922, 13.124], ["Ir", 2.711, 6.278, 13.131], ["Ir", -0.002, 1.586, 13.141], ["Ir", -1.34, 3.93, 13.163], ["Ir", -2.72, 6.275, 13.142], ["Ir", 2.709, 1.57, 13.137], ["Ir", 1.336, 3.918, 13.142], ["Ir", -0.014, 6.27, 13.138], ["Ir", 4.076, 2.35, 10.901], ["Ir", 2.715, 4.708, 10.924], ["Ir", 5.43, 0.003, 10.927], ["Ir", -1.357, 2.362, 10.909], ["Ir", -2.717, 4.709, 10.935], ["Ir", -0.002, 0.004, 10.923], ["Ir", 1.356, 2.356, 10.912], ["Ir", 0.002, 4.712, 10.909], ["Ir", 2.713, 0.0, 10.906], ["Ir", 2.573, 4.655, 17.555], ["Ir", 5.436, 0.042, 17.549], ["Ir", 4.221, 2.491, 17.543], ["Ir", 2.705, 0.132, 17.555], ["Ir", 4.083, 7.024, 17.543], ["Ir", 4.082, 4.011, 19.747], ["Ir", 2.717, 6.353, 19.755], ["Ir", 5.45, 1.654, 19.766], ["Ir", -1.36, 4.044, 19.327], ["Ir", -2.719, 6.38, 19.756], ["Ir", 0.021, 1.708, 19.578], ["Ir", 1.349, 4.014, 19.794], ["Ir", -0.018, 6.371, 19.75], ["Ir", 2.729, 1.668, 19.752], ["Ir", 5.45, 3.221, 21.966], ["Ir", 4.088, 5.572, 21.967], ["Ir", 6.8, 0.872, 21.972], ["Ir", -0.017, 3.211, 21.947], ["Ir", -1.364, 5.564, 21.965], ["Ir", 1.358, 0.864, 21.971], ["Ir", 2.707, 3.223, 21.984], ["Ir", 1.346, 5.562, 21.979], ["Ir", 4.082, 0.864, 21.984], ["Si", 0.041, 4.916, 17.527], ["Si", 1.531, 2.314, 17.591], ["Si", 5.262, 4.837, 17.518], ["Si", 6.752, 2.233, 17.579]]}, "run_times": ["r²SCAN relaxation of a bulk crystal, in our DFT code (1 atoms): 6 s on 8 vCPUs (AMD EPYC).", "r²SCAN relaxation of the bulk crystals on their common plane lattice, in our DFT code (1 atoms): 10 s on 8 vCPUs (AMD EPYC).", "search for the stack's forms with the learned potentials PET-MAD-XS and PET-MAD, 4 runs (90 to 99 atoms): 1,964 to 2,524 s each on 16 vCPUs (AMD EPYC).", "r²SCAN relaxation of the stack, in our DFT code, 14 runs (89 to 99 atoms): 25 to 48 s each on one H200.", "r²SCAN single point of a strained bulk crystal, in our DFT code (1 atoms): 11 s on 8 vCPUs (AMD EPYC).", "r²SCAN single point, in our DFT code, 4 runs (54 to 99 atoms): 34 to 76 s each on one H200.", "search for the weakest cut with the learned potentials PET-MAD-XS and PET-MAD, 2 runs (90 atoms): 180 to 213 s each on 16 vCPUs (AMD EPYC).", "r²SCAN relaxation of one of the parted halves, in our DFT code, 9 runs (45 to 54 atoms): 8 to 18 s each on one H200.", "r²SCAN relaxation of one of the parted halves, in our DFT code, 3 runs (36 atoms): 77 to 95 s each on 16 vCPUs (AMD EPYC).", "PBEsol relaxation of a bulk crystal, in our DFT code (1 atoms): 5 s on 8 vCPUs (AMD EPYC).", "PBEsol single point, in our DFT code, 2 runs (54 to 90 atoms): 17 to 42 s each on one H200.", "RPBE relaxation of a bulk crystal, in our DFT code (1 atoms): 5 s on 8 vCPUs (AMD EPYC).", "RPBE single point, in our DFT code, 2 runs (54 to 90 atoms): 18 to 28 s each on one H200.", "r²SCAN single point, in our DFT code (36 atoms): 495 s on 16 vCPUs (AMD EPYC).", "PBEsol single point, in our DFT code (36 atoms): 310 s on 16 vCPUs (AMD EPYC).", "RPBE single point, in our DFT code (36 atoms): 354 s on 16 vCPUs (AMD EPYC).", "r²SCAN transmission in our DFT code, 3 runs (180 to 189 atoms): 93 to 126 s each on one H200.", "PBEsol transmission in our DFT code (180 atoms): 97 s on one H200.", "LAK transmission in our DFT code (180 atoms): 113 s on one H200.", "PBEsol+SOC transmission in our DFT code (180 atoms): 378 s on one H200."]}